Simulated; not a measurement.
{"formula": "Tl2CdSe4", "space_group": "I-4", "property": "band gap", "method": {"name": "HSE06, without phonons or spin–orbit coupling, but for the values that name the coupling", "program": "dft", "known_error": "In our tests on 56 compounds of Tl, Pb or Bi, HSE06 without spin–orbit coupling missed the measured gap by 0.5 eV on average, and was usually too wide."}, "notes": ["The change that spin–orbit coupling makes to the gap is from HSE06 made self-consistent with it.", "In our tests on 16 gaps under 4 eV, HSE06 with the coupling was 0.2 eV narrower than measured on average, and it can be 1 eV narrower in an ionic crystal."], "values": {"band_gap_eV": 0.91, "gap_type": "direct", "valence_top_at": "Γ", "conduction_bottom_at": "Γ", "least_direct_gap_eV": 0.91, "band_gap_with_spin_orbit_eV": 0.76, "least_direct_gap_with_spin_orbit_eV": 0.76}, "measured": ["Measured: band gap 0.84 eV (thiogallate type)."], "structure": {"cell": {"a": 5.884, "c": 11.841}, "sites": [["Tl", "2a", 0, 0, 0], ["Tl", "2c", 0, 0.5, 0.25], ["Cd", "2b", 0, 0, 0.5], ["Se", "8g", 0.2182, 0.2795, 0.6384]], "relaxed_in": "r²SCAN+rVV10", "starting_structure": "a calculated one from the Open Quantum Materials Database"}, "ground_state": {"method": "r²SCAN+rVV10", "program": "dft", "energy_above_hull_meV_per_atom": 42, "band_gap_eV": 0.48, "band_gap_with_spin_orbit_eV": 0.37, "magnetic_order": "none"}, "notes_on_the_results": {"notes": ["The coupling changes the ground state's gap by at most a third, and on average narrows its direct gaps by under a third of the least one, so the bands are taken not to be inverted by it."]}, "run_times": {"this_property": ["HSE06 single point (7 atoms, 75 k-points): 7 s on 16 vCPUs (AMD EPYC).", "HSE06+SOC single point (7 atoms, 75 k-points): 3.2 min on 16 vCPUs (Intel Xeon).", "Together these used 54 vCPU-minutes."]}}